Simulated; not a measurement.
{"film": "amorphous Ga–Zn oxide (Ga:Zn = 1:5)", "defect": "none", "method": "Plane-wave PAW DFT in VASP 6.6.1, with the potentials In_d, Ga_d_GW, Zn, O and H, at 450 eV, in a periodic amorphous cell of about 72 metal atoms, made self-consistent at the one k-point (¼, ¼, ¼). Each run begins with a rough one in PBEsol, which in a charged cell gives a BRMIX warning, as it starts from neutral atoms. Every run is a single point at a structure that r²SCAN relaxed in our DFT code, in a cell that a learned potential had quenched. r²SCAN and LAK are meta-GGAs, and HSE06 is a screened hybrid. A shift is a core electron's binding energy, as XPS sees it, less its element's mean in the perfect cell. An initial-state shift has no hole, and is that of the depth of r²SCAN's 1s level, for the metals too. A shift with the hole comes from the cost in total energy of taking an electron from one atom's O 1s, In 3d, Ga 2p or Zn 2p shell and out of the cell, while the valence electrons relax, without spin, and the atoms and the other core electrons are held. That cost less the 1s level's depth is set against its mean over eight O, or two atoms of that metal, drawn at random from the perfect cell, and the difference is added to the initial-state shift. So a cell's drawn atoms of one element have the same mean shift in every method, and the methods' agreement on the metals is partly by construction. The crystals were relaxed in r²SCAN in VASP, and then run likewise. In, Ga and Zn count as bonded to O within 2.65, 2.35 and 2.5 Å, and to H within 2.45, 2.2 and 2.25, and H to O within 1.3.", "film's_making": "The film is modelled by 7 cubic, periodic and stoichiometric cells of 150 atoms, with no surface and no hydrogen of their own. A learned potential cooled each from a melt, at 30 K/ps from 1,900 to 700 K, at no pressure. Most compositions were cooled more slowly, but those like this one then tend to crystallise. 1 more of this film's cells was dropped for beginning to crystallise. r²SCAN relaxed the cells to zero pressure, though a cube keeps a shear stress of about 1 GPa, and aged them: it put a vacancy (neutral, and +2) or a proton at each O, or a hydride beside each metal atom, relaxed, undid that and relaxed again, and kept any form that was over 0.04 eV lower with no O–O or metal–metal bond. A wider search can still find lower ones. A sputtered or ALD film isn't made so, and its structure may differ.", "known_errors": "An initial-state shift can have the wrong sign beside a defect: in our first 450 or so defects, r²SCAN's hole added 0.4 to 1.0 eV at a hydroxyl, and took 0.3 to 1.0 eV from a metal with trapped electrons, 0.2 ± 0.1 from a hydride's metal and 0.1 ± 0.2 from an O beside a vacancy. Beside a charged defect that was alone, with no free carriers, the shifts would be roughly 0.2 eV higher for each positive charge and lower for each negative one, which can be 100% of them, and that isn't added. The few drawn atoms leave the zero of the shifts with a hole unsure by about 0.04 eV, or 8% of a shift of 0.5 eV. In five defects' cells, a cutoff of 600 eV or four k-points moved r²SCAN's shifts by at most 0.01 eV, or 2% of their mean size. Between gases, such shifts were within about 5% of those of PySCF with all electrons, though each metal had only two or three gases. No larger cell was tried, and no second code has repeated a film.", "lab_check": "Against hydroxyls' measured O 1s shifts in eight crystalline hydroxides and oxyhydroxides, r²SCAN's were 14% (0.16 eV) off on average, mostly too small, which passes our bar of 25%. LAK's and HSE06's were 12% off. In amorphous InGaZnO₄, ZnGa₂O₄ and ZnAl₂O₄, seven separations of O 1s from a metal's line, less the same in that metal's own oxide, were 92% (0.23 eV) off in r²SCAN, which misses that bar, though the sources themselves scatter by 0.1 to 0.3 eV. The shifts of metal–metal bonds in GaSe and InSe had the right sign and were 33% too small, but are too few for a test. No shift at a vacancy or a hydride was checked.", "series": "XPS shifts: perfect cells of amorphous Ga–Zn oxide (Ga:Zn = 1:5)", "cell": {"name": "cell 3", "atoms": "Ga12 Zn60 O78", "side_Å": 12.41, "film's_density_g/cm³": 5.27}, "atoms": [{"line": "Ga 2p of atom 4", "neighbours": "O at 1.82, 1.84, 1.84 and 1.85 Å; nearest metal Zn at 3.05 Å", "initial-state_shift_in_r²SCAN_eV": 0.17, "shift_with_the_hole_eV": {"r²SCAN": 0.21, "LAK": 0.18, "HSE06": 0.21}}, {"line": "Ga 2p of atom 8", "neighbours": "O at 1.84, 1.94, 1.95, 1.99 and 2.11 Å; nearest metal Zn at 2.90 Å", "initial-state_shift_in_r²SCAN_eV": 0.15, "shift_with_the_hole_eV": {"r²SCAN": 0.11, "LAK": 0.14, "HSE06": 0.11}}, {"line": "Zn 2p of atom 13", "neighbours": "O at 1.89, 1.92, 1.97 and 2.03 Å; nearest metal Zn at 2.81 Å", "initial-state_shift_in_r²SCAN_eV": -0.69, "shift_with_the_hole_eV": {"r²SCAN": -0.69, "LAK": -0.7, "HSE06": -0.7}}, {"line": "Zn 2p of atom 37", "neighbours": "O at 1.91, 1.97, 2.02 and 2.16 Å; nearest metal Zn at 2.77 Å", "initial-state_shift_in_r²SCAN_eV": -0.3, "shift_with_the_hole_eV": {"r²SCAN": -0.31, "LAK": -0.29, "HSE06": -0.29}}, {"line": "O 1s of atom 76", "neighbours_(and_how_many_O_each_metal_has)": "Ga at 1.89 Å (4 O), Zn at 2.00 Å (4 O), Zn at 2.03 Å (4 O), Zn at 2.11 Å (5 O)", "initial-state_shift_in_r²SCAN_eV": 0.66, "shift_with_the_hole_eV": {"r²SCAN": 0.58, "LAK": 0.6, "HSE06": 0.62}}, {"line": "O 1s of atom 79", "neighbours_(and_how_many_O_each_metal_has)": "Ga at 1.84 Å (4 O), Zn at 1.99 Å (5 O), Zn at 1.99 Å (4 O), Zn at 2.11 Å (5 O)", "initial-state_shift_in_r²SCAN_eV": 0.22, "shift_with_the_hole_eV": {"r²SCAN": 0.24, "LAK": 0.23, "HSE06": 0.23}}, {"line": "O 1s of atom 85", "neighbours_(and_how_many_O_each_metal_has)": "Ga at 1.80 Å (4 O), Zn at 1.89 Å (4 O), Zn at 1.90 Å (4 O)", "initial-state_shift_in_r²SCAN_eV": -0.35, "shift_with_the_hole_eV": {"r²SCAN": -0.14, "LAK": -0.14, "HSE06": -0.17}}, {"line": "O 1s of atom 86", "neighbours_(and_how_many_O_each_metal_has)": "Zn at 1.92 Å (4 O), Zn at 1.96 Å (4 O), Zn at 2.04 Å (5 O), Zn at 2.07 Å (4 O)", "initial-state_shift_in_r²SCAN_eV": -0.01, "shift_with_the_hole_eV": {"r²SCAN": -0.14, "LAK": -0.14, "HSE06": -0.15}}, {"line": "O 1s of atom 119", "neighbours_(and_how_many_O_each_metal_has)": "Ga at 1.80 Å (4 O), Zn at 1.89 Å (4 O), Zn at 1.98 Å (4 O)", "initial-state_shift_in_r²SCAN_eV": -0.51, "shift_with_the_hole_eV": {"r²SCAN": -0.35, "LAK": -0.35, "HSE06": -0.38}}, {"line": "O 1s of atom 124", "neighbours_(and_how_many_O_each_metal_has)": "Ga at 1.88 Å (4 O), Zn at 1.95 Å (4 O), Zn at 1.99 Å (4 O), Zn at 2.01 Å (5 O)", "initial-state_shift_in_r²SCAN_eV": 0.06, "shift_with_the_hole_eV": {"r²SCAN": 0.13, "LAK": 0.11, "HSE06": 0.12}}, {"line": "O 1s of atom 135", "neighbours_(and_how_many_O_each_metal_has)": "Zn at 1.95 Å (4 O), Zn at 1.96 Å (4 O), Zn at 2.00 Å (4 O), Ga at 2.11 Å (5 O)", "initial-state_shift_in_r²SCAN_eV": 0.26, "shift_with_the_hole_eV": {"r²SCAN": 0.16, "LAK": 0.15, "HSE06": 0.16}}, {"line": "O 1s of atom 137", "neighbours_(and_how_many_O_each_metal_has)": "Ga at 1.89 Å (4 O), Zn at 1.92 Å (3 O), Zn at 2.15 Å (4 O), Zn at 2.25 Å (5 O)", "initial-state_shift_in_r²SCAN_eV": 0.71, "shift_with_the_hole_eV": {"r²SCAN": 0.57, "LAK": 0.59, "HSE06": 0.62}}], "initial-state_shifts_of_all_its_atoms_in_r²SCAN_eV": {"Ga": {"atoms": 12, "standard_deviation": 0.18, "least": -0.34, "most": 0.29, "mean_by_neighbours,_where_three_or_more_have_them": {"the 11 with 4 O": -0.01}}, "Zn": {"atoms": 60, "standard_deviation": 0.35, "least": -0.76, "most": 1.1, "mean_by_neighbours,_where_three_or_more_have_them": {"the 47 with 4 O": -0.02, "the 11 with 5 O": -0.09}}, "O": {"atoms": 78, "standard_deviation": 0.37, "least": -0.86, "most": 0.77, "mean_by_neighbours,_where_three_or_more_have_them": {"the 3 with Ga2Zn": 0.16, "the 8 with GaZn2": -0.37, "the 28 with GaZn3": 0.19, "the 4 with Zn3": -0.66, "the 30 with Zn4": -0.05}}}, "mean_binding_energy_of_O_1s_less_a_metal_line's,_less_the_same_in_its_crystalline_oxide_eV": {"Ga 2p, against β-Ga₂O₃": {"r²SCAN": -0.2, "LAK": -0.19, "HSE06": -0.24}, "Zn 2p, against ZnO": {"r²SCAN": -0.3, "LAK": -0.25, "HSE06": -0.26}}, "mean_seconds_for_one_hole_on_16_vCPUs,_with_the_last_two_starting_from_r²SCAN's_orbitals": {"the start in PBEsol": 205, "r²SCAN": 229, "LAK": 290, "HSE06": 2102}, "run_times": ["r²SCAN ground state, with core levels and field gradients, in VASP (150 atoms): 329 s on 16 vCPUs (AMD EPYC).", "single points with a core hole in r²SCAN, then LAK, then HSE06, in VASP, 12 runs (150 atoms): 2,333 to 3,873 s each on 16 vCPUs (AMD EPYC, Intel Xeon).", "LAK ground state, with core levels and field gradients, in VASP (150 atoms): 434 s on 16 vCPUs (Intel Xeon).", "HSE06 ground state, with core levels and field gradients, in VASP (150 atoms): 2,143 s on 16 vCPUs (Intel Xeon)."]}